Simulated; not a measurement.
{"formula": "Au(SeH)Se", "space_group": "C2/m", "property": "optical response and colour of a metal", "method": {"name": "r²SCAN+rVV10", "program": "dft", "known_error": "In our tests on 21 metals, its reflectance near 633 nm missed the measured one by 4 percentage points in the median, but by 19 to 28 in copper, TiN and AuAl₂, and in an earlier test by 38 in VN."}, "notes": ["The spectrum is that of independent particles, without local fields or spin–orbit coupling. The free electrons' damping isn't calculated, but taken as 0.1 eV. The transitions between bands are smeared by 0.1 eV, and their lifetimes, which would smooth peaks and dips, are left out.", "A reflectance is a flat surface's at normal incidence, and the colour is that of its mirror reflection in daylight. They and ε are means over polarisations. The film is free-standing and has that mean ε, and the sunlight is AM1.5G. The sphere is far smaller than the wavelength, and a value for a range is a mean over photon energy."], "caution": "Some of these results are doubtful; see the notes after them.", "values": {"unscreened_plasma_energy_of_free_electrons_eV": null, "polarisation_of_plasmon_and_onset": "none, as they are those of the mean ε", "lowest_plasmon_eV": null, "interband_onset_eV": 1.04, "reflectance_percent": {"450 nm": 37, "550 nm": 42, "633 nm": 45, "650 nm": 45}, "permittivity_at_633_nm": {"ε1": 8.4, "ε2": 23}, "interband_ε2": {"0.5 eV": 0.34, "0.75 eV": 0.58, "1 eV": 0.91, "1.25 eV": 2.7, "1.5 eV": 10, "2 eV": 22, "3 eV": 7.4, "5 eV": 7.4}, "colour_CIELAB": {"L*": 71, "a*": 3, "b*": 6, "C*": 6}, "sunlight_absorbed_by_an_opaque_piece_percent": 61, "daylight_through_a_10_nm_film_percent": 32, "width_of_hyperbolic_range_eV": 0.0, "absorption_of_a_small_sphere_in_water_um2_per_um3": {"400 to 700 nm": 11, "700 to 1350 nm": 1.4}, "mean_interband_ε2_from_800_to_2500_nm": 2.6}, "structure": {"cell": {"a": 12.367, "b": 3.694, "c": 7.534, "beta": 109.41}, "sites": [["Au", "4i", -0.0014, 0, 0.2645], ["H", "4i", 0.3638, 0, 0.8926], ["Se", "4i", 0.3578, 0, 0.6884], ["Se", "4i", 0.3582, 0, 0.2027]], "relaxed_in": "r²SCAN+rVV10", "starting_structure": "a calculated one, made by putting other elements into a structure from the Materials Project or the Crystallography Open Database and relaxing it with the learned potential PET-OMat"}, "ground_state": {"method": "r²SCAN+rVV10", "program": "dft", "energy_above_hull_meV_per_atom": 35, "magnetic_order": "none"}, "notes_on_the_results": {"notes": ["In this method it is a semimetal, whose few free carriers depend on how the Fermi level is smeared. Their plasma energy comes out about 0.4 eV (0.5 along b, 0.5 at 5° from a and 0.2 nearly perpendicular to the ab plane), which is too rough to count as a value, and the plasmon gets none either.", "Up to 8 eV, the mean ε₂ of the transitions between bands has local peaks of 23 at 1.9 eV, 6.9 at 3.9 eV and 8.6 at 5.5 eV. It first reaches 1 at 1.04 eV.", "At 633 nm, by axis, ε is 6.0 + 20i at 34° from a, 6.5 + 5.0i at 14° from c and 13 + 45i along b. Depending on the polarisation, the reflectance runs from 20 to 63%, a contrast of 43 points.", "Between 0.5 and 5 eV, a small sphere of it in water absorbs with its most prominent peak at 4.44 eV, where its cross-section for each volume is 41 μm² per μm³ and ε is −0.73 + 6.0i for the polarisation that absorbs most. The sphere's plasmon needs ε₁ near −3.5 and a small ε₂.", "From 2.08 eV to 3.77 eV, ε₁ is negative for one polarisation and positive for another, and that is the widest of several such stretches. But to count as hyperbolic it has to be larger in size than ε₂ in both, and no such range is 0.05 eV wide. Within that stretch it comes nearest at 3.12 eV, where ε is −3.9 + 8.5i along b and 8.0 + 1.1i nearly perpendicular to the ab plane.", "r²SCAN+rVV10 puts the filled d bands of Au too high, so any transitions from them begin too low, in a true metal by some tenths of an eV. Local fields would change ε most for light polarised perpendicular to its chains.", "The remaining notes are on the crystal's structure and ground state.", "The crystal's relaxation moved far from the starting structure.", "The ground state's bands, in r²SCAN+rVV10, touch or overlap only slightly, and that functional can close a real gap."]}, "run_times": {"this_property": ["r²SCAN+rVV10 single point with independent-particle optics (8 atoms, 225 k-points, 99 bands, k·p interpolation between the k-points): 76 s on 4 vCPUs (Intel Xeon)."]}}